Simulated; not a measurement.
{"fragment": "SiH2I2", "formula": "SiH2I2", "covered_by": "O*, 12 in the cell, or 12.3 a nm²", "face": "CsCl-type RuSi(110)", "about": "Part of a network of reactions for the thermal atomic layer deposition of RuSi on itself. The slab was cut from the crystal at rev-vdW-DF2's lattice (a = 2.931 Å), and is 6.3 Å thick, with its lowest 50% of atoms held and Ru and Si outermost. In rev-vdW-DF2 it had the lowest surface energy of 8 endings of 5 low-index faces that aren't polar, each in its smallest cell, at chemical potentials midway between those of the film's equilibria with its two neighbouring solids. In rev-vdW-DF2's tests of this slab with Cl, CO and an adatom, a finer k-mesh than the energies' moved an energy of adsorption by up to 0.03 eV (1.5%), a wider cell (where the site was the same) by 0.02 eV (1.1%), and more held layers by 0.04 eV (2.2%), where the percentages are of those energies' mean size. The film is taken to be this form of the crystal, though it may grow in another, or be amorphous.", "method": "Plane-wave PAW DFT in our DFT code. rev-vdW-DF2 made the structures and vibrations, from starts that learned potentials proposed, and r²SCAN+rVV10, optB88-vdW and RPBE are single points on those structures. optB88-vdW is close kin to rev-vdW-DF2, so their agreement shows little. RPBE has no dispersion, so it binds large fragments too weakly, to the slab and to each other. A star marks what is adsorbed. Energies are electronic, with no zero-point energy unless they say so. PET-MAD ran with D3 dispersion. The slab is Ru32Si32, with its lowest 32 atoms held, in a cell of 0.97 nm² by 25 Å, with a dipole correction. Its k-mesh is 2×2 shifted for structures and 3×3 for energies, which are extrapolated from a Gaussian smearing of 0.2 eV. Each energy had a search for lower electronic states. rev-vdW-DF2's also tested for a magnet, and the other methods have spin only where it found one. In a bond or a structure the slab's atoms are marked (s) and the layer's (l), and z is from the slab's highest atom under the layer alone. Atoms count as bonded within 1.22 times the sum of their covalent radii plus 0.1 Å, and hollows of different stacking aren't told apart. Wavenumbers are with the slab held still, so by the reduced mass the stretch of a bond to one of its atoms is too low, by up to about half where that atom is much the lighter. The layer is held still too, so the stretch of a heavy atom's bond to one of its light atoms can be several times too low. The layer's copies are spectators, and whatever the equation names is added to them. Every structure has that same count, which stay whole on the slab but are arranged anew, and its energy is taken against the layer alone, as its own search arranged it, which needn't be the lowest way. What is added can squeeze the spectators into the rest of a small cell, which can cost more than on a wide face at this coverage. Only a metal atom that is added, bare or in a complex, may bond to spectators, and not if one of its ligands is their like. Any other bond to one counts as another species, and so as another step. Whether such a layer would form, or last at a process's temperature, isn't tested here.", "the_layer_alone_in_rev-vdW-DF2": {"copies_by_their_bonds": {"O to 2 Si": 6, "O to 2 Ru and 1 Si": 4, "O to 1 Ru and 2 Si": 2}, "it_rebuilds_the_face": "It moves atoms of the slab by up to about 1.5 Å."}, "known_errors": ["Against 9 binding energies of H, O and small molecules on Ru, Rh and Ir, derived from measurements, the mean absolute error was 0.33 eV (29% of the mean size) in rev-vdW-DF2, 0.49 (43%) in r²SCAN+rVV10, 0.33 (29%) in optB88-vdW and 0.29 (25%) in RPBE. In rev-vdW-DF2, all of them were too strong. RPBE's error is mostly that of NH₃ and two alkanes, which it binds too weakly or not at all. In rev-vdW-DF2, 7 differences between them of over 0.2 eV (0.61 on average) were 25% off, and 100% had the right sign. So rev-vdW-DF2 missed our pass mark (0.2 eV and 25%, with differences under 50% off and 85% right in sign). Trends between faces are barely tested. No measured case had a halogen, a precursor or a large ligand, or was on Mo or a compound.", "That check is of clean faces. Among spectators only two values were checked, water's binding among O on Ru and CO's barrier to burning among O on Rh (with 0.44 of a layer, against the measured 0.5), and the mean absolute error was 0.18 eV (20% of the mean size) in rev-vdW-DF2, 0.33 (37%) in r²SCAN+rVV10, 0.18 (21%) in optB88-vdW and 0.27 (30%) in RPBE. These are too few for a pass.", "A lower arrangement may exist. A fragment that is no step's reactant has seldom had such a start.", "Of 161 random states and tops on covered faces, a search twice as long from another seed found one lower by over 0.1 eV for 29 (18%), by 1.12 eV at most, and only a higher one for 25. It found one for 1 of the 2 that had none.", "In 14 random cases with no spin in the narrower cells, VASP's r²SCAN+rVV10 gave the saddles' heights over their two ends within 0.008 eV of this program's on average (1.0% of their mean size), and 0.04 eV at worst."], "search": "The learned potential PET-MAD relaxed 112 starts, and then 96 changes to the lowest. The starts brought the free molecule down onto the layer or into a hole in it, or took its poses from the clean face, so a lower form may lie behind a barrier. Some were set aside, as it broke up (15 starts); it bonded to a spectator (9 starts); one of the slab's atoms left its site (4 starts); two spectators came within bonding distance (4 starts). Another learned potential relaxed the lowest again. DFT relaxed 5 of the proposed structures.", "reaction": "SiH2I2(g) → SiH2I2*", "its_energy_eV": {"covered": {"rev-vdW-DF2": -0.6, "r²SCAN+rVV10": -0.67, "optB88-vdW": -0.77, "RPBE": 0.34, "range": "1.11 eV, 187% of their mean size (0.17 eV without RPBE)", "signs": "differ, but only by RPBE's"}, "clean": {"rev-vdW-DF2": -1.89, "r²SCAN+rVV10": -2.08, "optB88-vdW": -1.72, "RPBE": -0.8}}, "rise_from_the_clean_face_eV": {"rev-vdW-DF2": 1.29, "r²SCAN+rVV10": 1.41, "optB88-vdW": 0.95, "RPBE": 1.14, "range": "0.46 eV, 38% of their mean size (0.46 eV without RPBE)", "signs": "agree"}, "in_rev-vdW-DF2": {"bonded": "it lies clear of the slab", "bonded_on_the_clean_face": "Si to 2 Ru; H to 1 Ru (×2)", "bonds_to_the_slab_Å": "none, and the nearest contact is 2.93 Å", "own_bonds_Å": {"I1–Si2": 2.46, "Si2–H3": 1.49, "Si2–H4": 1.49, "Si2–I5": 2.45}, "bader_charge_e": 0.05, "bader_charges_e": {"I1": -0.49, "Si2": 2.27, "H3": -0.62, "H4": -0.62, "I5": -0.49}, "work_function_eV": {"the_layer_alone": 5.44, "with_it": 5.29}, "wavenumbers_cm-1": "13 22 24 26 28 71 82 309 373 469 636 751 879 2156 2190", "to_the_nearest_spectators_Å": ["H4–O(l) 2.73", "I1–O(l) 3.72", "I5–O(l) 3.72"], "structure_Å": "I1 0.00 0.00 2.49; Si2 -0.65 -2.36 2.73; H3 0.19 -2.96 3.79; H4 -0.44 -3.01 1.40; I5 -3.01 -2.59 3.34; O(l) 0.64 -4.74 -0.41; O(l) -1.89 2.59 0.60; O(l) -2.69 -4.14 -0.03"}, "notes": ["SiH2I2* is bound differently on the clean face (Si to 2 Ru; H to 1 Ru (×2)), so the two faces' values are of unlike states."], "doubts": ["Some of these results are doubtful; see the notes after them."], "notes_on_the_results": {"doubts": ["SiH2I2*, with the layer, moves an atom of the slab by about 2.08 Å, so it doesn't simply lie on the face as that was cut.", "On PET-MAD 31 of 112 starts of SiH2I2* broke up, so it may split where it reaches the slab, as most of those starts put it in a ready hole in the layer. Its state is only the lowest that stayed whole.", "On PET-MAD 80 of 112 starts of SiH2I2* on the clean face broke up, so it may split as it lands. Its state is only the lowest that stayed whole."]}, "run_times": ["a search for a fragment's layers with the learned potential PET-MAD (84 atoms): 2,364 s on 16 vCPUs (AMD EPYC).", "anneals by molecular dynamics, and relaxations with a learned potential, and not DFT (76 atoms): 105 s on one shared H100.", "relaxations with a learned potential, and not DFT, 2 runs (76 to 81 atoms): 2 to 3 s each on one shared H100.", "rev-vdW-DF2 relaxation of a slab in our DFT code, 9 runs (76 to 81 atoms): 61 to 287 s each on 16 vCPUs (AMD EPYC, Intel Xeon).", "rev-vdW-DF2 single point on a slab in our DFT code, with a search for lower electronic states, 6 runs (76 to 81 atoms): 18 to 449 s each on 16 vCPUs (AMD EPYC, Intel Xeon).", "a search for a fragment's poses with the learned potential PET-MAD (69 atoms): 579 s on 16 vCPUs (Intel Xeon).", "a search for a fragment's poses among spectators with the learned potential PET-MAD (81 atoms): 636 s on 16 vCPUs (AMD EPYC).", "r²SCAN+rVV10 single point on a slab in our DFT code, with a search for lower electronic states, 3 runs (76 to 81 atoms): 86 to 325 s each on 16 vCPUs (AMD EPYC, Intel Xeon).", "optB88-vdW single point on a slab in our DFT code, with a search for lower electronic states, 3 runs (76 to 81 atoms): 49 to 127 s each on 16 vCPUs (AMD EPYC, Intel Xeon).", "RPBE single point on a slab in our DFT code, with a search for lower electronic states, 3 runs (76 to 81 atoms): 26 to 86 s each on 16 vCPUs (AMD EPYC, Intel Xeon).", "rev-vdW-DF2 force constants of an adsorbate by finite differences in our DFT code (81 atoms): 684 s on 16 vCPUs (Intel Xeon)."]}